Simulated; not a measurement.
{"title": "Diffusion of K through V₂AlC, by Al vacancies", "series": ["Guests in V₂AlC, on the Al site", "K in conducting carbides, on a metal's site"], "method": "Plane-wave PAW DFT in our DFT code, in a neutral periodic cell of the ideal crystal, of fixed size, at 0 K, with no zero-point energy or spin–orbit coupling. The learned potential PET-OMat-S 1.0 proposed starting structures, and gives none of the values. r²SCAN relaxed them with quicker settings: a 2×2×2 k-mesh, a smearing of 0.2 eV, coarser grids, larger cores for a host's late metals, and plane waves that fade out around 390 eV. r²SCAN's energies are single points at those structures, on a 6×6×5 mesh (interpolated from a coarser one) with that cutoff at 390 eV and a search for lower electronic and magnetic states, and are extrapolated from a smearing of 0.1 eV to none. PBEsol, RPBE and optB86b-vdW gave single points on the coarse mesh, with spin only where r²SCAN has moments and with those structures stretched to each one's own lattice, and take r²SCAN's correction for the mesh.", "search": "The potential found 7 forms and tried 31 paths between them. r²SCAN then made 5 relaxations, screened the saddles that could matter by single points, and made 3 climbing-image elastic bands, from bent starts. No saddle's vibrations were calculated. The search allows one vacancy, within 5.7 Å of the guest, and at most one host atom on a wrong site, so it leaves out clusters of vacancies. This is diffusion through the perfect lattice, while in a real film grain boundaries are often much faster.", "definitions": "The migration barrier is the highest saddle of the lowest path found on which the guest can travel without end, over the defect's lowest form. The pair has to travel as a whole, so the vacancy must also get round the guest, or leave it and come back. A binding energy is positive where the two attract. The activation energies are the highest saddle over the lone guest on its site, with and without the cost of making the vacancy, and hold at low temperature while few guests are paired. But where a vacancy costs less than the binding energy, most guests on these sites are paired in equilibrium, so the one with equilibrium vacancies counts from the pair, and equals the migration barrier. Clusters aren't allowed for. A guest that prefers another sort of site has to pay that difference too. A removed host atom joins its own pure element (body-centred cubic V; face-centred cubic Al; diamond), so energies for different sites aren't for one equilibrium. A relaxation volume is by how much the defect would swell the crystal at a fixed shape (which the bulk modulus also assumes), and directions are on the conventional cell's three axes.", "known_errors": "Against measurements, the main method's activation energies with equilibrium vacancies, taken at a pure element's chemical potential or midway between the two and not at these records' narrower limits, were 51% off on average (2.25 eV, and at worst 101% too high, for Mo in MoSi₂) for 10 cases in TiC, ZrC, NbC, NiAl, MoSi₂, TiSi₂, CoSi₂ and TiN, and 9 were too high. That misses our mark for the values. The other functionals erred alike. The cell's size and the search's limits explain a part. The rest, which wasn't tested, is probably that real samples are off stoichiometry, and diffuse by clusters of defects or along boundaries. So diffusion in a real film may be many decades faster. The barrier wasn't checked apart from the other terms. In tests, a final mesh 1.6 times as dense moved 9 barriers by 0.01 eV on average (0.4% of their size, and 0.03 eV at most), and 21 vacancies' formation energies by 0.03 eV on average (1.4% of their size, and 0.13 eV at most). Cells of twice the size moved 14 barriers by 0.09 eV on average (3.0% of their size, and 0.39 eV at most), and 12 vacancies' formation energies by 0.07 eV on average (2.3% of their size, and 0.29 eV at most). VASP in our DFT code's place moved 7 barriers by 0.01 eV on average (0.3% of their size, and 0.02 eV at most), and 4 vacancies' formation energies by 0.01 eV on average (0.3% of their size, and 0.02 eV at most). The search can miss a lower path or form. Of 53 routes that a test searched again, twice as hard and with other potentials, 4 ended with a saddle or a resting form over 0.1 eV lower, and 2 with one that much higher, by up to 23% of the barrier. Binding energies are less sure in proportion. The denser mesh moved 7 of them by 0.03 eV on average (9% of their size, and 0.06 eV at most), and the larger cells moved 10 by 0.04 eV (10%, and 0.14 eV at most).", "host": {"name": "V₂AlC", "structure": "layered MAX phase", "space_group": "P6_3/mmc (194)", "r²SCAN lattice constants, Å": [2.886, 2.886, 13.119], "r²SCAN bulk modulus, GPa": 185, "supercell": "128 sites, at least 11.54 Å from their images", "formation energy, eV per atom": {"r²SCAN": -0.62, "PBEsol": -0.58, "RPBE": -0.56, "optB86b-vdW": -0.57}}, "values": {"migration barrier, eV": {"r²SCAN": 1.44, "PBEsol": 1.23, "RPBE": 1.09, "optB86b-vdW": 1.14}, "vacancy's formation energy, eV": {"against pure Al": {"r²SCAN": 2.98, "PBEsol": 2.94, "RPBE": 2.66, "optB86b-vdW": 2.86}}, "activation energy with equilibrium vacancies, eV": {"against pure Al": {"r²SCAN": 3.27, "PBEsol": 3.24, "RPBE": 2.92, "optB86b-vdW": 3.14}}, "binding energy of the lowest pair, eV": {"r²SCAN": 1.15, "PBEsol": 0.93, "RPBE": 0.83, "optB86b-vdW": 0.86}, "activation energy at a fixed concentration of vacancies, eV": {"r²SCAN": 0.29, "PBEsol": 0.3, "RPBE": 0.26, "optB86b-vdW": 0.28}, "r²SCAN binding energy of a pair 5.0 Å apart, partly with the quicker settings, eV": 0.05, "the path's highest hop that moves the guest": {"in which": "an atom of Al moves 2.64 Å and the guest moves 1.42 Å", "its top over the lowest pair, eV": {"r²SCAN": 1.44, "PBEsol": 1.23, "RPBE": 1.09, "optB86b-vdW": 1.14}}, "directions": "That barrier is for travel within the (0 0 1) plane or any equivalent. No way in all three dimensions was established. A vacancy that goes further than 5.7 Å from the guest wasn't tried, and might open more directions at that barrier.", "agreement": "r²SCAN, PBEsol, RPBE and optB86b-vdW put the migration barrier from 1.09 to 1.44 eV, a spread of 24% of r²SCAN's value."}, "rates": {"about": "Each is log₁₀ of a rate in s⁻¹, as ν exp(−E/kT) with that functional's energy. ν is 5.1 THz, the frequency in a sine-shaped well of the limiting hop's r²SCAN height, length and mass. That leaves out the entropy and the number of equivalent hops, which can add two or more decades, and an error of 0.1 eV is 0.75 decades at 400 °C.", "one pair's passages over the highest saddle": {"100 °C": {"r²SCAN": -6.7, "PBEsol": -3.9, "RPBE": -2.1, "optB86b-vdW": -2.7}, "400 °C": {"r²SCAN": 1.9, "PBEsol": 3.5, "RPBE": 4.5, "optB86b-vdW": 4.2}, "800 °C": {"r²SCAN": 5.9, "PBEsol": 6.9, "RPBE": 7.6, "optB86b-vdW": 7.3}}}, "the lowest form, in r²SCAN": {"form": "The guest lies off the sites, 1.45 Å from the nearest. Empty sites: Al (1.5 Å from the guest), Al (1.5 Å from the guest).", "guest's nearest atoms' distances, Å": {"V": [2.41, 2.41], "Al": [2.79, 2.87]}, "guest's moment, μB": 0.0, "relaxation volume, Å³": 10.2, "atoms around the guest (x y z from it, Å)": "V 0.01 0.65 -2.32; V 0.01 0.65 2.32; Al 0.01 2.79 0.00; Al 0.01 -2.87 0.00; V -1.42 -1.91 -2.20; V -1.42 -1.91 2.20; V 1.44 -1.91 -2.20; V 1.44 -1.92 2.20; C 0.01 -1.07 -3.32; C 0.01 -1.07 3.32"}, "the highest saddle, in r²SCAN": {"on a hop in which": "an atom of Al moves 2.64 Å and the guest moves 1.42 Å", "guest's nearest atoms' distances, Å": {"V": [2.67, 2.67, 2.86, 2.86, 2.97, 2.97], "Al": [2.94, 2.97, 3.08, 3.1, 3.12, 3.22]}, "guest's moment, μB": 0.0, "relaxation volume, Å³": 13.9, "atoms around the guest (x y z from it, Å)": "V 1.19 0.85 -2.24; V 1.19 0.85 2.24; V -0.33 -1.78 2.21; V -0.33 -1.78 -2.21; Al 1.15 -2.70 0.00; V -1.81 0.81 2.21; V -1.81 0.81 -2.21; Al 1.05 2.78 0.00; Al -1.84 2.47 0.00; Al 2.92 1.03 0.00; Al -1.75 -2.59 0.00; Al -3.21 -0.03 0.00"}, "path": {"about": "Energies here are r²SCAN's with the quicker settings, over form A, which is the lowest with the final ones. These hops can be repeated without end, and each round advances the guest by 2.5 Å along [1 -1 0] on average.", "forms": {"A": {"energy, eV": 0.0, "form": "The guest lies off the sites, 1.45 Å from the nearest. Empty sites: Al (1.5 Å from the guest), Al (1.5 Å from the guest)."}, "B": {"energy, eV": 1.1, "form": "The guest is on a site of Al, 0.05 Å from its centre. Empty site: Al (4.9 Å from the guest)."}, "C": {"energy, eV": 1.14, "form": "The guest is on a site of Al, 0.07 Å from its centre. Empty site: Al (4.9 Å from the guest)."}}, "hops": [{"from": "A", "to": "B", "in which": "an atom of Al moves 2.64 Å and the guest moves 1.42 Å", "top, eV": 1.43}, {"from": "B", "to": "A", "in which": "an atom of Al moves 2.64 Å and the guest moves 1.42 Å", "top, eV": 1.43}, {"from": "A", "to": "C", "in which": "an atom of Al moves 2.63 Å and the guest moves 1.42 Å", "top, eV": 1.21}, {"from": "C", "to": "A", "in which": "an atom of Al moves 2.63 Å and the guest moves 1.42 Å", "top, eV": 1.21}]}, "run_times": ["r²SCAN relaxation of the perfect supercell, in our DFT code (128 atoms): 65 s on 16 vCPUs (AMD EPYC).", "r²SCAN single points at the full cutoff, on the fine mesh with a search for lower electronic states, and on the coarse mesh, in our DFT code, 2 runs (127 to 128 atoms): 809 to 1,558 s each on 16 vCPUs (AMD EPYC).", "single points in PBEsol, RPBE, optB86b-vdW, in our DFT code, 2 runs (127 to 128 atoms): 161 to 207 s each on 8 vCPUs (AMD EPYC).", "relaxations of a reference crystal or molecule in each functional, in our DFT code, 10 runs (1 to 8 atoms): 4 to 51 s each on 8 vCPUs (AMD EPYC, Intel Xeon).", "a search for forms and paths with the learned potential PET-OMat-S 1.0, which only proposes structures (127 atoms): 379 s on 8 vCPUs (Intel Xeon).", "a stretch of the search for the lowest path, which is many r²SCAN relaxations and elastic bands, in our DFT code (127 atoms): 63 s on one H100.", "r²SCAN single points at the full cutoff, on the fine mesh with a search for lower electronic states, and on the coarse mesh, in our DFT code, 4 runs (127 to 128 atoms): 35 to 81 s each on one H100.", "single points in PBEsol, RPBE, optB86b-vdW, in our DFT code, 2 runs (127 to 128 atoms): 11 to 35 s each on one H100.", "a search for single sites' forms with the learned potential PET-OMat-S 1.0, which only proposes structures, 2 runs (127 to 128 atoms): 79 to 288 s each on 4 vCPUs (AMD EPYC).", "r²SCAN relaxations of one site, in our DFT code, 2 runs (127 to 128 atoms): 83 to 174 s each on 8 vCPUs (AMD EPYC, AMD EPYC 9755)."]}